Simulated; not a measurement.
{"material": "amorphous Si₆₂Al₃₈ oxynitride with 50% N", "nominal_atomic_percent": {"Al": 15.52, "N": 29.58, "O": 29.58, "Si": 25.33}, "how_its_cells_were_made": "The learned potential PET-MAD-S 1.6 cooled 6 melts of about 99 atoms (starting temperature 3700 to 4200 K) at 81 to 93 K/ps, with its pressure corrected to DFT's, to 45% of their starting temperature, and then to 300 K in a few ps. VASP, in r²SCAN+rVV10 without spin, then relaxed each glass's atoms and volume at 0 K. Springs kept the hot anions from pairing. So fast a quench leaves more disorder than a real glass has, and the composition may really crystallise or unmix.", "cell": "Number 1 of 6. One cell's values scatter about the glass's.", "atoms_in_the_cell": {"Al": 15, "N": 29, "O": 29, "Si": 25}, "structure": {"method": "A learned potential's quench, last relaxed in r²SCAN+rVV10 by our DFT code.", "cubic_cell_side_angstrom": 10.382, "positions_angstrom": {"Al": [[8.61, 4.71, 8.7], [0.47, 4.74, 2.91], [2.25, 2.9, 5.28], [7.88, 1.71, 9.04], [3.44, 5.76, 6.05], [1.96, 4.68, 9.06], [6.42, 6.58, 3.49], [2.96, 7.14, 8.63], [5.01, 1.71, 2.71], [2.06, 6.88, 1.6], [9.19, 7.98, 5.22], [3.87, 7.45, 3.81], [5.21, 0.67, 10.2], [4.83, 2.84, 8.57], [0.41, 5.87, 7.28]], "N": [[0.27, 0.5, 7.63], [8.72, 9.77, 5.64], [5.59, 8.07, 4.48], [7.25, 4.26, 5.36], [5.27, 5.9, 6.22], [4.74, 5.83, 3.24], [2.04, 8.55, 7.84], [7.75, 6.81, 5.19], [10.38, 5.47, 9.02], [2.85, 7.3, 5.29], [6.67, 4.78, 8.26], [7.68, 6.7, 2.2], [5.21, 3.0, 6.81], [4.78, 7.03, 8.77], [10.14, 8.4, 9.4], [0.14, 6.67, 1.45], [8.52, 2.15, 4.5], [2.98, 8.24, 2.37], [5.75, 2.39, 4.18], [7.35, 7.7, 9.87], [6.65, 8.42, 7.2], [1.12, 2.99, 3.65], [8.19, 4.98, 0.12], [0.58, 2.82, 6.16], [5.82, 0.23, 5.8], [2.12, 6.48, 10.15], [3.62, 2.98, 2.55], [4.55, 10.38, 3.27], [2.27, 5.64, 7.47]], "O": [[7.73, 0.62, 7.73], [4.08, 4.35, 9.2], [2.18, 5.34, 2.64], [1.52, 0.02, 9.86], [0.17, 7.32, 6.26], [1.78, 2.26, 0.83], [3.67, 0.31, 0.88], [9.79, 8.01, 3.64], [3.39, 1.64, 5.49], [8.28, 2.34, 0.46], [5.73, 5.7, 0.41], [2.03, 0.58, 2.73], [6.15, 1.99, 9.38], [3.14, 4.39, 4.89], [8.18, 0.08, 10.17], [6.24, 1.02, 1.39], [9.74, 5.03, 4.3], [8.94, 8.81, 1.36], [1.17, 9.44, 5.5], [9.17, 2.83, 8.4], [8.96, 0.75, 2.39], [1.46, 2.96, 8.7], [7.21, 10.07, 3.61], [7.43, 3.69, 2.55], [9.21, 5.14, 6.87], [10.36, 0.78, 4.54], [5.49, 9.61, 9.37], [9.98, 3.82, 1.76], [3.74, 1.59, 9.28]], "Si": [[6.21, 7.29, 5.97], [10.36, 10.37, 6.01], [8.55, 5.3, 5.38], [0.89, 9.52, 8.65], [5.34, 5.47, 9.22], [2.53, 1.17, 10.29], [10.19, 2.46, 4.67], [0.37, 6.73, 10.09], [7.16, 10.0, 6.67], [9.23, 7.49, 2.24], [6.1, 4.46, 6.65], [2.08, 2.19, 2.45], [6.01, 8.2, 8.83], [8.64, 8.81, 10.17], [7.24, 6.29, 0.59], [1.75, 8.11, 6.2], [3.63, 4.59, 3.24], [7.2, 3.14, 4.1], [7.9, 0.93, 1.23], [5.02, 1.8, 5.62], [8.6, 0.47, 4.02], [8.48, 3.82, 1.27], [5.73, 9.77, 4.27], [0.29, 2.3, 7.78], [3.23, 9.88, 2.39]]}}, "density": {"method": "The volume that VASP's r²SCAN+rVV10 gave after the learned potential's quench.", "known_error": "It was 4% from the measured density (root mean square) in 45 oxide glasses and dense films.", "g_per_cm3": 2.93}, "thermal_conductivity": {"method": "Calculated by the harmonic theory of Allen and Feldman, in r²SCAN+rVV10 without spin, by our plane-wave PAW DFT code. That relaxed the cell's atoms again at its volume, to 0.003 eV/Å, and found its force constants by perturbation theory, at 500 eV and Γ. They were interpolated to 4×4×4 wavevectors, with the long-ranged forces of the Born charges. A mode's diffusivity sums its couplings to the others by the heat flux, and we gave that sum's delta function a Gaussian's standard deviation of 1.7 meV, which is four spacings of the lower half of the modes. The modes have Bose–Einstein statistics, and the structure is frozen at every temperature. Anharmonicity, the long free paths of sound waves, any electrons' heat and a film's interfaces are left out.", "known_error": "It usually reads low, and it failed its check on films. For about 55 bulk oxide glasses at room temperature, it gave a median 0.8 of the measured value, and 0.65 to 1.1 for eight in ten. About a quarter of those were measured as diffusivities, which we multiplied by our own heat capacities. For 19 oxide and nitride films the median was 0.8 too, but that range was 0.5 to 1.6, and it predicted the changes between one laboratory's films no better than assuming none. In–Zn and In–Ga–Zn oxides read 0.45 to 0.75, and no oxide of Hf or Zr could be checked. Other temperatures are nearly unchecked, and the cold values can be much lower still, as Si₃N₄'s was at 100 K.", "cautions": ["Some of these results are doubtful; see the notes after them."], "at_300_k_w_per_m_k": 1.28, "along_x_y_and_z_at_300_k_w_per_m_k": [1.22, 1.36, 1.25], "by_temperature_w_per_m_k": {"100 K": 0.483, "150 K": 0.773, "200 K": 0.994, "250 K": 1.16, "300 K": 1.28, "400 K": 1.44, "500 K": 1.54, "600 K": 1.6}, "notes_on_the_results": {"cautions": ["In this cell, halving or doubling the Gaussian changes the value at 100 K by 13%."]}}, "dielectric_response": {"method": "Perturbation theory in r²SCAN+rVV10 by our DFT code, on a shifted 2×2×2 mesh, with the ions' part from the harmonic modes at Γ. One soft mode can dominate that part in a cell.", "known_error": "These weren't themselves checked against measurements. In 356 oxide cells both constants were a median 2% above those of a method in VASP, whose static constant erred by about 25% against measured oxides. That one was 1.6 to 1.8 times too high for five of nine films with much La or Zr, and only 0.4 to 0.6 of the four highest measured constants, those of Nb₂O₅, SrTa₂O₆, LaLuO₃ and a bismuth borate.", "electronic_dielectric_constant": 3.31, "static_dielectric_constant": 7.99, "mean_born_charges_e": {"Al": 2.79, "N": -2.28, "O": -1.92, "Si": 3.2}}, "run_times": ["r²SCAN+rVV10 relaxation, perturbation theory with a field and Allen–Feldman sums in our DFT code (98 atoms): 339 s on 16 vCPUs (AMD EPYC)."]}